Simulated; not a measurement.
{"formula": "Ba2ZnAsP", "space_group": "Pmmn", "property": "electronic permittivity and Born charges", "method": {"name": "HSE06 perturbation theory, with the ions held, on the structure from r²SCAN+rVV10", "program": "dft", "known_error": "In our tests of HSE06 on 19 crystals without moments, the electronic permittivity was typically 2% from the measured one, and at worst 35% too low."}, "notes": ["The indices and the reflectance, at normal incidence, hold well below the gap and above the vibrations, and the polarisability is by Clausius and Mossotti's relation. A single permittivity is a mean over directions, and the single index and the reflectance follow from the mean electronic permittivity. The principal indices are listed lowest first, and the birefringence is their spread.", "Tensors have x along a and y in the plane of a and b, and a Born tensor is that of the atom at its site's listed position, with a row for each direction of the field.", "The structure's stability wasn't tested in HSE06."], "caution": "Some of these results are doubtful; see the notes after them.", "values": {"electronic_permittivity": 8.67, "refractive_index": 2.94, "principal_refractive_indices": [2.788, 2.864, 3.167], "birefringence": 0.379, "reflectance_below_the_gap": 0.243, "electronic_polarisability_Å3_per_formula_unit": 25.3, "electronic_permittivity_tensor": [[10.0, 0, 0], [0, 7.78, 0], [0, 0, 8.2]], "born_charges_e": [{"site": "Ba", "mean": 2.64, "tensor": [[2.52, 0, 0], [0, 2.93, 0.05], [0, -0.18, 2.48]]}, {"site": "Zn", "mean": 1.5, "tensor": [[2.61, 0, 0], [0, 0.14, 0], [0, 0, 1.75]]}, {"site": "As", "mean": -3.26, "tensor": [[-2.95, 0, 0], [0, -3.06, 0], [0, 0, -3.76]]}, {"site": "P", "mean": -3.53, "tensor": [[-4.69, 0, 0], [0, -2.94, 0], [0, 0, -2.95]]}]}, "structure": {"origin_choice": 2, "cell": {"a": 4.303, "b": 8.47, "c": 8.092}, "sites": [["Ba", "4e", 0.25, 0.0188, 0.2283], ["Zn", "2a", 0.25, 0.25, 0.5916], ["As", "2a", 0.25, 0.25, 0.8921], ["P", "2b", 0.25, 0.75, 0.5544]], "relaxed_in": "r²SCAN+rVV10", "starting_structure": "a calculated one from the Alexandria database"}, "ground_state": {"method": "r²SCAN+rVV10", "program": "dft", "energy_above_hull_meV_per_atom": 33, "magnetic_order": "none"}, "notes_on_the_results": {"notes": ["The DFT code puts the error of ε∞ from its k-points at 0.21, or 2.4% of its mean, which is within the 5% that we allow.", "Where the gap without exact exchange is narrow or closed, as it is here, HSE06's electronic permittivity can be far off.", "The remaining notes are on the crystal's structure and ground state.", "In r²SCAN+rVV10, a gap as narrow as this crystal's is often half the real one, or less."]}, "run_times": {"this_property": ["HSE06 single point (10 atoms, 45 k-points): 15 s on 16 vCPUs (AMD EPYC).", "HSE06 DFPT permittivity and Born charges with their ground state (10 atoms, 45 k-points, 896-point k-mesh for the field's response in a reduced basis, 12-point k-mesh for the exact exchange in that response): 36 min on 32 vCPUs (Intel Xeon).", "Together these used 19 vCPU-hours."]}}